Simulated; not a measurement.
{"formula": "CsAgTiCl6", "space_group": "P312", "property": "relaxed structure and formation energy", "method": {"name": "r²SCAN+rVV10", "program": "dft"}, "notes": ["The hull is built from a list of measured and predicted phases of these elements, in the same method. Most of those were relaxed by a learned potential and then loosely by DFT, which in a few left the potential's cell as it was.", "In our tests the cohesive energies of 22 transition metals missed by 0.4 eV per atom on average, and a compound carries its elements' errors in proportion.", "Our list of phases has no other structure of this formula, so none was compared.", "r²SCAN+rVV10 puts Cu's and Ag's filled d levels too high, so such a compound's gap is typically 1 to 2 eV too narrow, and can close."], "values": {"formation_energy_eV_per_atom": -1.716, "energy_above_hull_meV_per_atom": 78, "cohesive_energy_eV_per_atom": 3.58, "band_gap_eV": 1.38, "gap_is_direct": true, "least_direct_gap_eV": 1.38, "density_g_per_cm3": 2.88, "volume_Å3_per_atom": 32.14, "magnetic_order": "none", "dimensions_of_bonding": 3, "is_polar": false, "nearest_neighbours_Å": {"Ti–Cl": 2.35, "Ag–Cl": 2.72, "Cs–Cl": 3.42}, "neighbours": {"Cs": "6 Cl at 3.42 Å [CsCl₆ octahedron, angles 79 to 106°]", "Ag": "6 Cl at 2.72 Å [AgCl₆ octahedron, angles 73 to 97°]", "Ti": "6 Cl at 2.35 Å [TiCl₆ octahedron, angles 87 to 94°]", "Cl": "1 Ti at 2.35 Å, 1 Ag at 2.72 Å (Ti–Cl–Ag 100°) and 1 Cs at 3.42 Å"}, "shortest_distances_of_other_pairs_Å": {"Ag–Ti": 3.88}, "lowest_mixture_of_other_formulas": [{"formula": "Cs2TiCl6", "space_group": "Fm-3m", "share_of_atoms": 0.5, "formation_energy_eV_per_atom": -2.236, "structure_is_from": "the Materials Project"}, {"formula": "TiCl4", "space_group": "C2/c", "share_of_atoms": 0.278, "formation_energy_eV_per_atom": -1.897, "structure_is_by_analogy": true}, {"formula": "AgCl", "space_group": "Fm-3m", "share_of_atoms": 0.222, "formation_energy_eV_per_atom": -0.673, "structure_is_from": "the Materials Project"}], "energy_above_that_mixture_meV_per_atom": 78}, "structure": {"cell": {"a": 6.726, "c": 7.382}, "sites": [["Cs", "1a", 0, 0, 0], ["Ag", "1d", "1/3", "2/3", 0.5], ["Ti", "1f", "2/3", "1/3", 0.5], ["Cl", "6l", 0.3919, 0.0405, 0.686]], "relaxed_in": "r²SCAN+rVV10", "before_relaxation": {"source": "a calculated one from the Alexandria database", "space_group": "C2", "cell": {"a": 6.857, "b": 12.41, "c": 7.287, "beta": 92.73}, "sites": [["Cs", "2a", 0, 0, 0], ["Ag", "2b", 0, 0.3508, 0.5], ["Ti", "2b", 0, 0.6773, 0.5], ["Cl", "4c", 0.1485, 0.5431, 0.3328], ["Cl", "4c", 0.176, 0.814, 0.329], ["Cl", "4c", 0.2484, 0.1973, 0.2752]]}}, "notes_on_the_results": {"notes": ["DFT reaches this structure both by itself and after a learned potential has taken the relaxation's first steps. No distortion of lower symmetry was looked for, except any that an order of spins or orbitals brings, so the crystal may be unstable against one.", "The crystal's relaxation began in space group C2 with 9 atoms in the primitive cell, and ended within 0.03 Å of the higher symmetry of space group P312.", "Through its 6 Cl, Ag shares edges with 3 Ti. Through its 6 Cl, Ti shares edges with 3 Ag. That count leaves out Cs.", "The formation energy is relative to bcc Cs, fcc Ag, ω-Ti (lower in r²SCAN+rVV10 than its usual form) and Cl₂ molecules.", "The TiCl₄ in the mixture lies 12 meV per atom below a measured form, which is in space group P2_1/c (COD 2201249).", "No moments survive from a start with parallel spins.", "The band gap is direct, at Γ."], "on_the_method": {"known_error": "On compounds with a large volume per atom in our tests, it missed measured formation enthalpies by 0.06 eV per atom and volumes by 1.7% on average. Its competing phases and elements may have used any of our builds. Put on one zero, their energies agreed within 0.13 meV per atom in nine of ten, but about one magnetic run in fifty ended in another state."}}, "run_times": {"relaxation_and_ground_state": ["The learned potential PET-MAD, first guess at the structure, which DFT may not use (9 atoms): 13 s on 4 vCPUs (AMD EPYC).", "r²SCAN+rVV10 single point, 2 runs (9 atoms, 36 k-points, spin-polarised): 26 s each on 4 vCPUs (Intel Xeon).", "r²SCAN+rVV10 relaxation, 2 runs (9 atoms): 13 s (144 k-points, 2 steps) and 16 s (36 k-points, 8 steps) on 16 vCPUs (Intel Xeon).", "r²SCAN+rVV10 relaxation, 3 runs (9 atoms): from 19 s (3×3×3 k-mesh, 2 steps) to 41 s (3×3×3 k-mesh, 7 steps) on 4 vCPUs (Intel Xeon), summing to 92 s.", "r²SCAN+rVV10 single point with band energies (9 atoms, 32 k-points, bands at 76 k-points): 11 s on 16 vCPUs (Intel Xeon).", "r²SCAN+rVV10 single point with band energies (9 atoms, 32 k-points, bands at 15 k-points): 18 s on 4 vCPUs (Intel Xeon).", "Together these used 22 vCPU-minutes."]}}